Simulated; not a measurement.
{"compound": "Eu(C2H12B2N)3(thf)", "formula": "C10H44B6EuN3O", "g_per_mol": 439.3, "ligands_with_charges_guessed_from_their_bond_lengths": {"C2H12B2N": "[BH3-][N+]([BH3-])(C)C, bound by 2 B and 4 H", "thf": "C1CCOC1, bound by 1 O"}, "crystal": "The start is a measured structure (at 193 K, Scott R. Daly et al., 2012, doi:10.1021/ic201852j; COD 4329583). Some of its sites were disordered, and only one of each was kept. As it's used here, it's in Pca2_1 and is made of molecules, with 8 C10H44B6EuN3O in a primitive cell.", "method": "Plane-wave PAW DFT in VASP 6.6.1, at 520 eV, without spin–orbit coupling. rev-vdW-DF2 relaxed the crystal, with its cell and in its starting symmetry unless a mode at Γ proved clearly unstable, and the free molecule. r²SCAN-D4, r²SCAN+rVV10 and, in all but the dearest crystals, PBE0-D4 are single points on those structures. The compound is taken to stay this crystal and to evaporate whole: melting, other crystal forms, the loss of a ligand and decomposition weren't calculated, so a value doesn't show that it can be sublimed. Each molecule is in a cube that keeps it over 9 Å from its images, with a dipole correction. The crystal's k-mesh is 2×1×1 for its energies, in a primitive cell of 10.2×20.3×21.5 Å, and repeats over at least 10.5 Å for its relaxation. PBE0's exact exchange is cut off at 7 Å in both phases. No larger or smaller molecule was tried in the vapour. Its vibrations weren't calculated, so it has no vapour pressure, and the crystal's stability is untested.", "known_errors": ["In a check against measurements, rev-vdW-DF2 met our marks for enthalpies and temperatures, but missed our mark for changes between like compounds. They're mostly halides, carbonyls, cyclopentadienyls and β-diketonates, with no amide or alkoxide. Some vibrations, single points and gases' shapes were redone after its first scores.", "On 69 measured crystals the enthalpy's mean error was 13% in rev-vdW-DF2, 13% in r²SCAN-D4, 19% in r²SCAN+rVV10 and 11% in PBE0-D4, with biases of +8%, +3%, +17% and +3%. Part of that is the measurements', as two of one compound differ by 13% on average, in the 39 that have several. In rev-vdW-DF2 the change between 92 like pairs was off by 14 kJ/mol (81% of its mean size), with the right sign in 40 of the 53 changes of 10 kJ/mol or more.", "On 29, the kelvins at which a measured pressure is reached were off by 8%, 12%, 8% and 12%, in that order of methods, and the pressures by a mean 1.0, 1.6, 1.0 and 1.7 powers of ten. For the 16 metal-organics, hypothetical packings included, log10 of the calculated pressure over the measured one averaged +1.2, +1.9, +0.1 and +2.4, and 9 M(acac)3's entropies of sublimation were 12 to 20% too high, which r²SCAN+rVV10's high enthalpies offset.", "Hypothetical packings were off by 24% in 25 enthalpies and 15% in 6 temperatures, in rev-vdW-DF2. The worst temperature, ZrBr4's, was off by -44%.", "A second DFT program, our DFT code, repeated 44 early crystals' static energies on the same structures. It differed by a mean 1.5% in r²SCAN+rVV10, but was always lower in rev-vdW-DF2: by 4 to 7% for compounds with carbon, and by up to 18% for halides.", "In small crystals, 680 eV (six tested) or finer grids (five) moved the static energies by 0.6% at most. Another 3 Å on the least vacuum and the mesh's least repeat (eleven) moved them by up to 0.3%, or 2% in SbI3. A larger cell for the vibrations moved six crystals' entropies by up to 1.6%, and their lowest optical modes by up to 7%, but in 39 whose first cell had forces of over 0.04 eV/Å it moved the entropy by up to 6%, and in 17 of those a low mode by 10 to 58%. ", "For a random 30 early molecules of over 35 atoms, a longer search of the gas's shapes, from another seed, gained at most 0.6 kJ/mol (0.3% of the static energy). "], "spin": {"net_unpaired_electrons": "0", "about": "No other spin of the crystal's own molecule was calculated. The 4f shell of Eu is held in the core, and isn't counted."}, "sublimation": [{"change": "Eu(C2H12B2N)3(thf), crystal → Eu(C2H12B2N)3(thf), gas", "static_energy_kJ_per_mol": {"rev-vdW-DF2": 142.3, "r²SCAN-D4": 115.8, "r²SCAN+rVV10": 134.6, "PBE0-D4": 115.7, "range": "26.6 kJ/mol, 21% of their mean size"}, "enthalpy_at_298_K_kJ_per_mol_guessed_as_2RT_less": {"rev-vdW-DF2": 137.3, "r²SCAN-D4": 110.9, "r²SCAN+rVV10": 129.7, "PBE0-D4": 110.7, "range": "26.6 kJ/mol, 22% of their mean size"}}], "parts_of_the_first_static_energy_kJ_per_mol": {"parting_the_rigid_molecules_in_rev-vdW-DF2": 148.3, "their_relaxing_in_the_gas_in_rev-vdW-DF2": -6.0, "the_D4_term_of_r²SCAN-D4": 78.8, "the_D4_term_of_PBE0-D4": 122.3}, "in_rev-vdW-DF2": {"mean_bonds_Å": {"measured": {"Eu–O": 2.476, "Eu–B": 2.846}, "relaxed_crystal": {"Eu–O": 2.472, "Eu–B": 2.818}, "gas": {"Eu–O": 2.501, "Eu–B": 2.81}}, "crystal": {"density_g_per_cm3": 1.306, "short_contacts_between_molecules_Å": {"H···H": 1.9, "C···H": 2.71, "B···H": 2.88}, "space_group": "Pca2_1", "hall_symbol": "P 2c -2ac", "cell_Å_and_degrees": [21.457, 10.248, 20.318, 90.0, 90.0, 90.0], "fractional_sites": "Eu 0.0026 0.1098 0.8471; Eu 0.7724 0.4778 0.5484; O 0.9572 0.3151 0.8873; O 0.8012 0.3706 0.4430; N 0.1222 0.2307 0.7523; N 0.0464 0.9500 0.9877; N 0.8817 0.9732 0.7586; N 0.7205 0.7706 0.4853; N 0.6665 0.2574 0.6103; N 0.9110 0.4974 0.6295; C 0.9862 0.3951 0.9391; C 0.9179 0.4008 0.8460; C 0.9462 0.5170 0.9425; C 0.9303 0.5388 0.8698; C 0.1152 0.2183 0.6797; C 0.1818 0.2993 0.7666; C 0.0091 0.8965 0.0432; C 0.1136 0.9252 0.0006; C 0.8550 0.8454 0.7785; C 0.8474 0.0208 0.6998; C 0.7545 0.3120 0.3987; C 0.8561 0.4077 0.4036; C 0.7763 0.3436 0.3295; C 0.8474 0.3410 0.3374; C 0.7568 0.8734 0.4506; C 0.6542 0.8116 0.4891; C 0.6775 0.1832 0.6719; C 0.6062 0.2143 0.5817; C 0.9426 0.6250 0.6388; C 0.9517 0.3942 0.6571; B 0.0659 0.3105 0.7818; B 0.1218 0.0908 0.7860; B 0.0337 0.1013 0.9814; B 0.0264 0.8829 0.9207; B 0.9538 0.9589 0.7427; B 0.8751 0.0753 0.8167; B 0.7279 0.6382 0.4466; B 0.7480 0.7487 0.5569; B 0.7203 0.2294 0.5594; B 0.6652 0.4098 0.6240; B 0.9010 0.4694 0.5541; B 0.8450 0.4969 0.6649; H 0.9873 0.3364 0.9842; H 0.0344 0.4173 0.9240; H 0.8692 0.3707 0.8534; H 0.9303 0.3841 0.7944; H 0.9036 0.4984 0.9714; H 0.9712 0.5997 0.9644; H 0.9704 0.5823 0.8438; H 0.8893 0.6013 0.8626; H 0.1140 0.3160 0.6572; H 0.0716 0.1659 0.6691; H 0.1550 0.1636 0.6594; H 0.2208 0.2435 0.7455; H 0.1880 0.3068 0.8202; H 0.1808 0.3975 0.7446; H 0.0161 0.7902 0.0462; H 0.0233 0.9434 0.0897; H 0.9596 0.9172 0.0341; H 0.1288 0.9800 0.0444; H 0.1214 0.8202 0.0083; H 0.1405 0.9576 0.9577; H 0.8059 0.8584 0.7929; H 0.8815 0.8077 0.8206; H 0.8579 0.7752 0.7376; H 0.8657 0.1169 0.6854; H 0.7975 0.0303 0.7115; H 0.8533 0.9513 0.6588; H 0.0645 0.4235 0.7636; H 0.1672 0.0260 0.7709; H 0.0436 0.1588 0.0326; H 0.0315 0.7650 0.9225; H 0.9639 0.8876 0.6961; H 0.8209 0.0998 0.8293; H 0.0696 0.3040 0.8424; H 0.0173 0.2563 0.7626; H 0.1201 0.1064 0.8462; H 0.0742 0.0333 0.7670; H 0.0686 0.1464 0.9382; H 0.9785 0.1149 0.9643; H 0.9719 0.9131 0.9093; H 0.0613 0.9258 0.8771; H 0.9792 0.9126 0.7924; H 0.9743 0.0694 0.7313; H 0.9004 0.0297 0.8666; H 0.9029 0.1744 0.7988; H 0.7089 0.3537 0.4111; H 0.7535 0.2061 0.4084; H 0.8976 0.3758 0.4306; H 0.8562 0.5151 0.3988; H 0.7585 0.2718 0.2940; H 0.7600 0.4412 0.3145; H 0.8646 0.2397 0.3394; H 0.8723 0.3929 0.2979; H 0.7380 0.8882 0.4007; H 0.8056 0.8418 0.4472; H 0.7540 0.9652 0.4786; H 0.6511 0.9049 0.5159; H 0.6275 0.7365 0.5156; H 0.6348 0.8240 0.4394; H 0.6394 0.2011 0.7071; H 0.7219 0.2150 0.6934; H 0.6799 0.0781 0.6609; H 0.6081 0.1090 0.5710; H 0.5979 0.2673 0.5356; H 0.5681 0.2336 0.6167; H 0.9501 0.6431 0.6916; H 0.9135 0.7030 0.6180; H 0.9879 0.6239 0.6133; H 0.9959 0.3905 0.6294; H 0.9280 0.2993 0.6538; H 0.9623 0.4164 0.7087; H 0.7112 0.6455 0.3894; H 0.7456 0.8469 0.5905; H 0.7219 0.1160 0.5423; H 0.6237 0.4401 0.6620; H 0.9501 0.4550 0.5258; H 0.8491 0.5145 0.7241; H 0.6963 0.5533 0.4750; H 0.7836 0.6099 0.4494; H 0.7163 0.6619 0.5837; H 0.8024 0.7122 0.5507; H 0.7097 0.3007 0.5119; H 0.7710 0.2588 0.5849; H 0.7161 0.4410 0.6483; H 0.6581 0.4660 0.5706; H 0.8724 0.5622 0.5290; H 0.8698 0.3682 0.5494; H 0.8139 0.5873 0.6411; H 0.8202 0.3908 0.6532"}, "gas": {"Eu(C2H12B2N)3(thf)": {"search": "The learned potential OrbMol-v2 relaxed 24 shaken starts, with any groups turned, and no other isomer tried. DFT relaxed the shape that it has in the crystal's start, and the potential's lowest. They ended within 0.3 kJ/mol.", "ligand_atoms_at_bonding_distance": "Eu has 6 B and 12 H and 1 O", "dipole_D": 4.23, "structure_Å": "Eu 0.114 0.155 0.201; O -0.980 -1.690 -1.085; N 0.752 2.327 -2.392; N -2.314 1.113 2.415; N 2.800 -1.447 1.576; C -0.242 -2.556 -2.020; C -2.396 -1.672 -1.470; C -1.214 -2.845 -3.154; C -2.563 -2.839 -2.429; C 2.145 2.610 -2.821; C -0.185 3.114 -3.232; C -2.871 0.390 3.586; C -2.983 2.434 2.297; C 2.921 -1.604 3.048; C 3.977 -2.071 0.922; B 0.428 0.787 -2.537; B 0.556 2.722 -0.865; B -2.548 0.259 1.107; B -0.750 1.306 2.606; B 2.737 0.094 1.192; B 1.475 -2.136 1.054; H 0.660 -2.021 -2.341; H 0.046 -3.465 -1.468; H -2.604 -0.706 -1.962; H -2.989 -1.746 -0.551; H -1.175 -2.038 -3.902; H -0.989 -3.797 -3.653; H -2.709 -3.779 -1.872; H -3.420 -2.698 -3.102; H 2.278 2.317 -3.873; H 2.835 2.032 -2.192; H 2.360 3.682 -2.699; H 0.021 4.188 -3.109; H -1.213 2.905 -2.909; H -0.070 2.827 -4.289; H -2.685 0.970 4.502; H -3.953 0.236 3.449; H -2.374 -0.586 3.669; H -4.064 2.293 2.147; H -2.804 3.022 3.210; H -2.562 2.970 1.436; H 2.944 -2.673 3.308; H 2.055 -1.131 3.528; H 3.841 -1.113 3.398; H 3.882 -1.954 -0.165; H 4.015 -3.143 1.169; H 4.897 -1.571 1.260; H 0.500 0.397 -3.687; H 0.738 3.906 -0.673; H -3.724 0.009 0.926; H -0.484 1.912 3.623; H 3.745 0.688 1.514; H 1.480 -3.341 1.210; H -0.708 0.614 -2.088; H 1.259 0.163 -1.855; H -0.592 2.399 -0.550; H 1.382 2.078 -0.204; H -2.126 0.909 0.135; H -1.894 -0.786 1.226; H -0.249 0.180 2.627; H -0.331 1.949 1.636; H 1.774 0.590 1.789; H 2.564 0.159 -0.029; H 0.514 -1.649 1.667; H 1.393 -1.857 -0.146"}}}, "run_times": ["r²SCAN single point on a molecule, to choose its spin, in VASP (65 atoms): 76 s on 16 vCPUs (AMD EPYC).", "rev-vdW-DF2 relaxation of a crystal and its cell in VASP, 2 runs (520 atoms): 4,482 to 11,325 s each on 32 vCPUs (AMD EPYC).", "single points on a crystal, up to r²SCAN+rVV10, in VASP (520 atoms): 2,264 s on 32 vCPUs (AMD EPYC).", "single points on a crystal, up to PBE0, in VASP (520 atoms): 10,731 s on 32 vCPUs (AMD EPYC).", "rev-vdW-DF2 single point on a molecule in its crystal's shape, in VASP, 2 runs (65 atoms): 168 to 186 s each on 16 vCPUs (AMD EPYC).", "a search of a molecule's shapes, with the learned potential OrbMol-v2 (65 atoms): 165 s on 8 vCPUs (AMD EPYC).", "rev-vdW-DF2 relaxation of a molecule in VASP, 2 runs (65 atoms): 984 to 1,200 s each on 16 vCPUs (AMD EPYC).", "single points on a molecule, up to r²SCAN+rVV10, in VASP (65 atoms): 641 s on 16 vCPUs (AMD EPYC).", "single points on a molecule, up to PBE0, in VASP (65 atoms): 465 s on 16 vCPUs (Intel Xeon)."]}